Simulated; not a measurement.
{"formula": "Ba2LaWO6", "space_group": "C2/m", "property": "refractive index and optical absorption", "method": {"name": "r²SCAN+U by independent particles, moved to HSE06's gap, without excitons, local fields, phonons or spin–orbit coupling", "program": "dft", "known_error": "We have no test on magnets, and in our tests on 54 other crystals with direct gaps over 1.2 eV, it missed the refractive index measured below the gap by 3% on average."}, "notes": ["Those differ slightly, which adds to the error of any difference between the runs, and can by itself fail a check.", "Spin–orbit coupling, which is left out, may change the gap and this spectrum.", "The onsets share the error of HSE06's gap. In our one test on a magnet of a 4d or 5d metal HSE06's gap was about 2 eV wider than the measured one, and in 44 magnetic insulators of 3d metals it missed by 0.7 eV on average.", "The remaining notes are on the crystal's structure and ground state.", "The gap in r²SCAN+U may be too narrow, but a U on Mo or W can also open a gap in a crystal that is really a metal.", "The magnetic orders were compared without spin–orbit coupling, which is strong on W, and can change which is lowest.", "r²SCAN+U can choose the wrong magnetic order, or give one to a crystal that really has none.", "A U can give moments to a compound with one d electron that really has none, as it does the metal SrVO₃, and VO₂, whose ions really pair."], "caution": "Some of these results are doubtful; see the notes after them.", "values": {"refractive_index_at_long_wavelengths": 2.18, "electronic_permittivity": 4.77, "refractive_index_at_589_nm": 2.3, "refractive_index_at_589_nm_by_polarisation": {"at 22° from a": 2.24, "at 44° from b": 2.32, "at 46° from c": 2.34}, "birefringence_at_long_wavelengths": 0.039, "birefringence_at_589_nm": 0.101, "abbe_number": null, "onset_of_direct_absorption_at_1_per_μm_eV": 2.54, "onset_above_band_gap_eV": 1.5, "onset_of_direct_absorption_at_10_per_μm_eV": 2.61, "direct_absorption_at_589_nm_per_μm": 0.15, "efficiency_of_an_ideal_solar_cell_0.5_μm_thick_by_direct_absorption_percent": 6.5}, "structure": {"cell": {"a": 10.447, "b": 6.116, "c": 6.171, "beta": 125.48}, "sites": [["Ba", "4i", 0.2473, 0, 0.7378], ["La", "2a", 0, 0, 0], ["W", "2d", 0, 0.5, 0.5], ["O", "4i", 0.2801, 0, 0.2124], ["O", "8j", 0.038, 0.2669, 0.3101]], "relaxed_in": "r²SCAN+U (U = 3 eV on W)", "starting_structure": "a calculated one from the Alexandria database"}, "ground_state": {"method": "r²SCAN+U", "program": "dft", "energy_above_hull_meV_per_atom": 29, "magnetic_order": "antiferromagnetic"}, "notes_on_the_results": {"notes": ["Every transition is moved down by 0.13 eV, which makes the least direct gap 1.13 eV, as in HSE06. The band gap in HSE06 is 1.04 eV, and without phonons nothing is absorbed between the two.", "The transition across r²SCAN+U's least direct gap is forbidden or nearly so: its Kane energy 2|p|²/m is under 0.01 eV. No transition at that point up to 3.0 eV higher has a mean Kane energy of 1 eV.", "Direct absorption that is under 1 per μm, but can still matter in a thick piece, begins at the least direct gap of 1.13 eV.", "Some polarisation reaches 1 per μm at 2.49 eV, but from 2.91 to 3.27 eV none does, and only at 3.58 eV do they all. The first polarisation lies at 36° from b and the last nearly perpendicular to the bc plane, 84° apart. In between, the strongest absorption falls back to 0.06 per μm, at 3.02 eV.", "Up to 8 eV, the mean ε₂, smoothed, has peaks of 1.6 at 2.7 eV, 4.2 at 5.5 eV and 5.4 at 6.5 eV.", "Light of 589 nm lies above the direct gap, so the index there is the real part of a complex one, which we haven't tested and which can change fast with the wavelength. The mean index rises by 0.3392 from 656 to 486 nm, for an Abbe number of 3.8, which doesn't count, since the crystal absorbs at or near those wavelengths.", "Sunlight (AM1.5G) offers 46.3 mA/cm² above the band gap of 1.04 eV, of which a film 500 nm thick on a mirror, with no reflection at its front, absorbs 10.1 by direct transitions. With only the radiative loss of a perfect absorber with that gap, a film's efficiency would be 6.5%.", "In a magnet one shift for all transitions is crude, and those within an ion's own shell, which colour many such crystals, are missing. Its magnetic order, with its orbitals, has less symmetry than the given structure, and so adds to any difference between polarisations. Domains, or warmth, would average that part out. If p, d or f levels of W form a band edge, spin–orbit coupling mixes them, which can brighten a weak or forbidden transition, though not one that parity forbids, and can shrink the spread between polarisations. r²SCAN+U misplaces the f levels of La, so the transitions from or to them are unreliable.", "A weaker band lies below the main absorption, and the onset at 1 per μm may be either's.", "HSE06 can hold up moments and open a false gap in a compound of a 4d or 5d metal that is really a metal, as many ruthenates and molybdates are.", "The remaining notes are on the crystal's structure and ground state.", "The lowest calculated mixture of competing phases rests on the fitted energy of W, with which that metal's compounds are usually off by 0.1 eV for each of its atoms, and seldom by over 0.3. Alloys and other metal-rich compounds of W are left out in r²SCAN+U, and one of them might lower the mixture."]}, "run_times": {"this_property": ["HSE06 single point with band energies (20 atoms, 24 k-points, bands at 5 k-points, spin-polarised): 64 s on 16 vCPUs (AMD EPYC).", "PBEsol+U single point, 2 runs (20 atoms, 8 k-points, spin-polarised): 11 s each on 4 vCPUs (AMD EPYC).", "PBEsol+U search for the lowest filling of the orbitals (20 atoms, 8 k-points, spin-polarised, light settings): 68 s on 4 vCPUs (AMD EPYC).", "HSE06 single point with band energies (20 atoms, 24 k-points, bands at 5 k-points, spin-polarised): 5.9 min on 16 vCPUs (AMD EPYC).", "r²SCAN+U single point with independent-particle optics, 2 runs (20 atoms, 108 k-points, spin-polarised): 80 s (1 k-point for the optics, 81 empty bands) and 31 min (120 empty bands) on 16 vCPUs (AMD EPYC).", "Together these used 11 vCPU-hours."]}}